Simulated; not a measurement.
{"formula": "In2Ta3Cl9", "space_group": "C2/m", "property": "point defect", "of": {"defect": "F on Cl's site", "site": ["Cl", "8j", 0.2288, 0.1163, 0.9908]}, "method": {"name": "r²SCAN+rVV10 supercell at one k-point, searched from several starting structures in PBEsol, corrected for its size, and set against HSE06's band edges", "program": "VASP 6.6.1, with our DFT code for the band edges and the permittivity, and pydefect 0.10.1 for the correction"}, "notes": ["An electron that might trap itself beside it wasn't sought. Only the nearest neighbours are listed, so longer bonds may be left out.", "The remaining notes are on the crystal's structure and ground state.", "The gap of a halide in r²SCAN+rVV10 is typically 25 to 35% too narrow, by our tests.", "With spin–orbit coupling a gap in r²SCAN+rVV10 is usually too narrow, so it needn't be nearer the real one than the gap without."], "caution": "Some of these results are doubtful; see the notes after them.", "structure": {"cell": {"a": 11.067, "b": 14.834, "c": 9.483, "beta": 117.2}, "sites": [["In", "8j", 0.1007, 0.1477, 0.34], ["Ta", "4i", 0.3992, 0, 0.1345], ["Ta", "8j", 0.1274, 0.4035, 0.1417], ["Cl", "4g", 0, 0.2686, 0], ["Cl", "4i", 0.1908, 0, 0.6609], ["Cl", "4i", 0.2698, 0, 0.3022], ["Cl", "8j", 0.033, 0.3838, 0.3294], ["Cl", "8j", 0.2096, 0.2218, 0.6745], ["Cl", "8j", 0.2288, 0.1163, 0.9908]], "relaxed_in": "r²SCAN+rVV10", "starting_structure": "a calculated one from the Materials Project"}, "values": {"stable_charges": null, "transition_levels": null, "formation_energy_with_fermi_level_at_valence_band_top_eV": null, "formation_energy_with_fermi_level_in_mid_gap_eV": null}, "ground_state": {"method": "r²SCAN+rVV10", "program": "our DFT code", "energy_above_hull_meV_per_atom": 0, "magnetic_order": "none"}, "notes_on_the_results": {"notes": ["Charges from +2 to −2 were calculated, in a supercell of 56 atoms whose images lie 11.1 Å apart. There, at one mean-value k-point, away from Γ, VASP relaxed 16 defect structures with PBEsol, and then, with r²SCAN+rVV10, the best at each charge that the defect held. A relaxation stops, often at its first step in the second functional, once it is predicted to gain under 4 meV more in the first or 8 meV in the second, and that gain is counted. One that runs out of steps may have up to 50 meV left. The size correction (after Kumagai and Oba) uses a static permittivity of 9.7 to 12.4 by axis. Of three sites it is on the one that is lowest at a charge of 0, by 0.02 and 0.12 eV in PBEsol. Its other charges were started only there, and on another site its levels may differ. Of the six sites that Cl has, only three were calculated.", "The band edges are HSE06's, by our DFT code, 1.7 eV apart. Aligned by the mean electrostatic potential, HSE06's valence-band top lies 0.12 eV below r²SCAN+rVV10's, and its conduction-band bottom 0.27 eV above r²SCAN+rVV10's, whose gap is 1.28 eV with the supercell's settings. These values leave out spin–orbit coupling, which narrows the ground state's gap by 0.12 eV. Unless it is said below, a deep level stays put while those edges move, so its depth changes by that edge's shift.", "The defect's levels aren't settled, since the search for a trapped hole found only one that has at most a quarter of its orbital on any one atom, and whose depth this method can't give.", "What follows is what came out all the same, and none of it is settled. The states that are counted give no level in the gap.", "At a charge of 0, it has 2 Ta at 2.10 Å, where Cl had 2 Ta at 2.46 Å, and lies 0.4 Å off the site.", "Formation energy, not settled: 0.18 eV with the Fermi level in mid-gap (0.18 eV at the valence-band top and 0.18 eV at the conduction-band bottom), under the conditions of growth that favour the defect most, with chemical potentials, counted from the elements at 0 K, of −4.15 eV for F and −2.14 eV for Cl, in equilibrium with elemental In, solid Ta₂Cl₅ from the Materials Project and solid InTaF₆ (structure by analogy).", "These further numbers aren't settled. At a charge of +1 the search for a trapped hole found one that is bound by 0.21 eV, but only 12% of it lies on its leading atom. The distortion that traps the hole costs 0.30 eV, so that its light would peak at 1.15 eV."], "on_the_method": {"known_error": "This sort of defect wasn't checked systematically, but donors' levels deeper than 0.1 eV were 0.4 eV from measured ones on average, and anion vacancies' 0.6 eV; formation energies were 0.5 eV off for Schottky and Frenkel pairs, nearly all in halides, and a like calculation of neutral oxygen vacancies was 0.8 eV off."}}, "run_times": {"this_property": ["Our DFT code, r²SCAN single point (28 atoms, 16 k-points): 22 s on 4 vCPUs (AMD EPYC).", "Our DFT code, r²SCAN single point (28 atoms, 60 k-points): 17 s on 16 vCPUs (AMD EPYC).", "Our DFT code, r²SCAN single point with band energies, 2 runs (28 atoms, 16 k-points): 15 s (bands at 15 k-points) and 21 s (bands at 45 k-points) on 16 vCPUs (AMD EPYC).", "Our DFT code, HSE06 single point with band energies (28 atoms, 3×3×3 k-mesh, bands at 3 k-points): 4.2 min on 32 vCPUs (AMD EPYC).", "Our DFT code, r²SCAN single point with band energies (28 atoms, 36 k-points, bands at 4 k-points): 8 s on 16 vCPUs (AMD EPYC).", "Our DFT code, r²SCAN DFPT Γ-point phonons, permittivity and Born charges with their ground state (28 atoms, 36 k-points, further k-points of its own for the field's response): 3.1 min on 16 vCPUs (AMD EPYC).", "pydefect, finite-size charge corrections, 34 runs: 2 to 5 s each on 4 vCPUs, summing to 1.9 min.", "Its runs, timed or not, include those on the perfect crystal, and any on an element, but not those behind its hull of competing phases."]}}